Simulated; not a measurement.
{"formula": "As", "space_group": "Pm-3m", "property": "plasma frequency and Fermi velocity", "method": {"name": "r²SCAN", "program": "The DFT code and BoltzTraP2 26.3.1", "known_error": "In our tests on 28 metals, its plasma frequencies missed the measured ones by 13% in the median and were mostly too high, most of all in the magnets Fe and FeSn, at 1.7 and 2.6 times the measured."}, "notes": ["BoltzTraP2 interpolated the bands from 330 irreducible k-points. The sums over the Fermi surface are at 300 K, without spin–orbit coupling. The plasma frequency is Drude's, unscreened. All electrons are taken to have one mean free path λ, which isn't calculated. Correlations that make electrons heavier are left out."], "structure": {"cell": {"a": 2.706}, "sites": [["As", "1a", 0, 0, 0]], "relaxed_in": "r²SCAN", "starting_structure": "a calculated one from the Open Quantum Materials Database"}, "values": {"plasma_frequency_eV": 12.6, "rms_fermi_velocity_1e5_m_per_s": 17.4, "resistivity_times_mean_free_path_1e-16_ohm_m2": 5.51}, "ground_state": {"method": "r²SCAN", "program": "dft", "energy_above_hull_meV_per_atom": 166, "magnetic_order": "none"}, "notes_on_the_results": {"notes": ["On their own k-mesh, these sums have 0.40 states per eV and atom at the Fermi level.", "The remaining notes are on the crystal's structure and ground state.", "The crystal lies 166 meV per atom above another structure of this formula, one from the Materials Project in space group R-3m, whose strongest bonds, judged by their lengths, form layers."]}, "run_times": {"this_property": ["r²SCAN single point with band energies, 3 runs (1 atom, 2,000 k-points): from 5 s (bands at 140 k-points) to 5 s (bands at 320 k-points) on 4 vCPUs (AMD EPYC), summing to 15 s.", "BoltzTraP2, band interpolation and Boltzmann transport, 2 runs (1 atom, 3 bands): 7 s (140 irreducible k-points) and 13 s (330 irreducible k-points) on 4 vCPUs (AMD EPYC).", "Together these used 2.3 vCPU-minutes."]}}